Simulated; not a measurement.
{"formula": "Y5NiRh4", "space_group": "P4/mmm", "property": "electric field gradients and quadrupole couplings", "method": {"name": "r²SCAN", "program": "our DFT code", "known_error": "In our tests on 74 crystals, 83 quadrupole couplings of various elements lay typically 10% from the measured ones, and within 25% four times in five, though small ones can be far off."}, "notes": ["The gradients are for atoms at rest. Vzz is the tensor's principal value of largest size. A coupling is the size of eQVzz/h, for the isotope's tabulated quadrupole moment Q (Stone, IAEA, INDC(NDS)-0833, 2021). A site's number counts its element's sites in the structure's order.", "The gradient at Ni is less sure than the known error says. In our repeats of gradients over 0.3 × 10²¹ V/m² that passed our other checks, our DFT code's and VASP's sizes differed by over a quarter at 17 of 48 sites of Ni and 12 of 44 of Ir, against 4% of all others."], "caution": "Some of these results are doubtful; see the notes after them.", "values": {"sites": {"Y1": {"Vzz_1e21_V_per_m2": -1.65, "asymmetry": 0.0}, "Y2": {"Vzz_1e21_V_per_m2": -1.46, "asymmetry": 0.0}, "Y3": {"Vzz_1e21_V_per_m2": -0.12, "asymmetry": 0.0}, "Ni": {"Vzz_1e21_V_per_m2": 0.25, "asymmetry": 0.0, "Vzz_axis": "along c", "isotope": "61Ni", "quadrupole_coupling_size_MHz": 0.983, "highest_NQR_line_MHz": 0.492}, "Rh1": {"Vzz_1e21_V_per_m2": 1.34, "asymmetry": 0.0}, "Rh2": {"Vzz_1e21_V_per_m2": 0.58, "asymmetry": 0.0}}}, "structure": {"cell": {"a": 3.394, "c": 17.178}, "sites": [["Y", "1a", 0, 0, 0], ["Y", "2g", 0, 0, 0.2013], ["Y", "2g", 0, 0, 0.4019], ["Ni", "1d", 0.5, 0.5, 0.5], ["Rh", "2h", 0.5, 0.5, 0.1008], ["Rh", "2h", 0.5, 0.5, 0.3019]], "relaxed_in": "r²SCAN", "starting_structure": "a calculated one from the Alexandria database"}, "ground_state": {"method": "r²SCAN", "program": "our DFT code", "energy_above_hull_meV_per_atom": 14, "magnetic_order": "none"}, "notes_on_the_results": {"notes": ["By Löwdin's projections, Ni's d orbitals hold 8.90 electrons, and dxy + dx²−y² − (dxz + dyz)/2 − dz² is 0.00, with z along the axis of Vzz. These counts move charge from anions to cations, so they compare only between sites with like neighbours, and to about 0.03 electron. A positive imbalance makes Vzz more positive, but uneven p orbitals, which aren't counted, often outweigh it.", "At Y1, Y2, Y3, Rh1 and Rh2, a coarser mesh of k-points may change the gradient by up to a quarter, or by 0.04 × 10²¹ V/m² where it is small."]}, "run_times": {"this_property": ["Our DFT code, r²SCAN single point with electric field gradients, 2 runs (10 atoms): 12 s (1,014 k-points) and 17 s (2,028 k-points) on 16 vCPUs (AMD EPYC).", "Our DFT code, r²SCAN single point (10 atoms, 484 k-points): 29 s on 4 vCPUs (AMD EPYC).", "Together these used 9.7 vCPU-minutes."]}}